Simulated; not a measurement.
{"property": "formation energy and charge levels of a defect in a 2D semiconductor or insulator", "host": "monolayer h-BN (honeycomb)", "formula": "BN", "defect": "Ag on a site of B beside a vacancy on a site of N", "symbol": "Ag_B–v_N", "series": ["Atoms on a site of B, beside a vacancy on a site of N, in monolayer h-BN, with what is put in changing", "Monolayers with Ag on the site of a cation beside a vacancy on the site of an anion, with the host changing"], "method": "Plane-wave PAW DFT in our DFT code, on a free-standing monolayer that repeats only in its plane, with no symmetry and no vibrations. r²SCAN+rVV10 made 60 rough relaxations in a cell of 50 sites at one k-point, from different sites, remade bonds, random moves and net spins, and from the lowest neutral shapes among 120 relaxations in a learned potential. The search had no starts from the learned potential PET-MAD. In 3,051 other cases its starts gave a neutral form over 0.1 eV (4% of a typical gap) below the other first starts' in 1.0%, and such a form of another defect in 2.4%. That test covered only neutral states. r²SCAN+rVV10 relaxed the lowest few at each charge in the main cell of 162 sites at Γ, and HSE06, which has no dispersion here, relaxed the lowest few of those, and each charge's shape at the next. r²SCAN+rVV10 also tried HSE06's lowest. rev-vdW-DF2 relaxed only r²SCAN+rVV10's lowest, or failing that HSE06's. Each of these three functionals has its own lattice, which is held. Forces were brought under 0.025 eV/Å. The charges from −2 to +2 were tried. The screened hybrid is a single point on HSE06's structure. It is r²SCAN with a share of exact exchange that follows the sheet's calculated screening, from 18% at short range to 100% at long range. Spin–orbit coupling is only in the values that name it, which are single points with any moment along the normal. Each listed charge's lowest state in the main cell was tested by our DFT code's search for lower electronic states. A charged cell is corrected to a lone defect by our own form of the dielectric-slab correction (after Komsa and others, Phys. Rev. X 4, 031044), with r²SCAN+rVV10's static polarisabilities and the far atoms' potentials.", "lab_check_and_known_error": "This kind missed its lab check for levels, sites and ionisation energies, and passed it for the type of doping. The levels were measured by tunnelling in Mo and W dichalcogenides on substrates, while these sheets are free, and are themselves uncertain by 0.1 to 0.35 eV. With spin–orbit shifts added, HSE06's one-electron levels missed 21 measured depths by 0.30 eV on average (14% of the gap, against a mark of 10%), mostly by being shallower, and ordered 87% of clearly different pairs rightly. Its charge transition levels missed 12 by 0.29 eV (15%), the screened hybrid's by 0.27 (14%), and both ordered only 55% rightly. HSE06 had the measured type of doping in 24 of 26 cases, and the site, shape or spin in 10 of 14, some of them measured on thicker crystals, and two hosts' ionisation energies missed by 3% on average. Before doubtful measurements were set aside those were 25 of 29, 10 of 15 and, for three hosts, 6%. No formation energy was checked against a measurement. In r²SCAN+rVV10, and mostly in Mo and W dichalcogenides, a cell about twice as large moved formation energies and levels by 0.02 eV on average (under 1% of the mean energy or gap), though a shallow carrier's can move by 0.2. In that functional VASP repeated 49 formation energies to 0.02 eV on average (0.7% of their mean size), and 99 levels to under 0.01 eV (0.3% of the gap). In 59 cases from across this kind, a search with three times the starts found an HSE06 state that was over 0.1 eV lower (4% of a typical gap) at 10 of 195 charges, by up to 0.85 eV, though at none in a Mo or W dichalcogenide.", "definitions": "A defect counts as named while its guests stay near their sites and no other atom leaves its own by most of a bond. Other defects of the same atoms, such as swaps, weren't searched in full. Charge transition levels are thermodynamic, between the lowest shapes and spins found at each charge, and include the weakly screened energy of charging a sheet in vacuum. Of the band gaps, only the screened hybrid's and G₀W₀'s have that energy too, so a level just beyond another method's edge (a negative depth) can be inside a free sheet's gap. The screened hybrid's depths can be a few tenths of an eV too large, as its gap is mostly wider than G₀W₀'s and lacks spin–orbit coupling. A substrate or a dielectric would narrow the gap, and make donors and acceptors shallower. A carrier spreads over the cell if its mean weight on the outer half of the atoms is over 60% of that on all. A charge that is only such a carrier isn't counted, and a method that doesn't hold a charge has no value for its levels. A defect that is positive at mid-gap acts as a donor, and one that is negative as an acceptor, while a neutral one may still be a deep trap. There two charges are given where a level lies within 0.1 eV, and a neutral defect's spread carrier counts as given up. The screening length is 2π times the in-plane polarisability. One-electron levels are Kohn–Sham eigenvalues above that method's valence band, aligned by the far atoms with no charge correction. They're among the ten bands on either side of the last filled one, less those that spread over the cell. Without spin or spin–orbit coupling each holds two electrons. HSE06's solid reservoirs have r²SCAN+rVV10's cells, which are scaled to its own minimum unless they hold layers, chains or molecules. In a limit that is rich in one of the host's elements, the monolayer sets the other's, and no further compound is considered. A method in which the monolayer is unstable against its elements has no such limits. Heights count from the bent sheet, and nearest atoms are in Å from the defect's middle, with z along the normal. Moments are Hirshfeld's. A small v is a vacancy.", "notes": ["The bottom of this sheet's conduction band is a weakly bound state near the vacuum level, so depths from it are less sure.", "Ag_B–v_N(+1) has another spin within 0.05 eV in HSE06, so its spin is undecided.", "Ag_B–v_N(+1) bends or strains the whole cell, so its energy depends on the cell's size.", "Ag_B–v_N(-1) bends or strains the whole cell, so its energy depends on the cell's size.", "At the charge +2, HSE06 didn't hold a further hole at the defect.", "At the charge -2, r²SCAN+rVV10 didn't hold a further electron at the defect."], "host_values": {"lattice_constants_Å": {"HSE06": [2.495], "r²SCAN+rVV10": [2.499], "rev-vdW-DF2": [2.509]}, "bonds_in_HSE06_Å": {"B–N": [1.44]}, "band_gap_eV": {"HSE06": 5.67, "screened hybrid": 7.72, "r²SCAN+rVV10": 5.21, "rev-vdW-DF2": 4.36, "r²SCAN+rVV10 with spin–orbit coupling": 5.21, "G₀W₀ from r²SCAN, on HSE06's structure": 7.34}, "valence_band_from_the_vacuum_eV": {"HSE06": -6.57, "screened hybrid": -7.85, "r²SCAN+rVV10": -6.04, "rev-vdW-DF2": -5.97, "r²SCAN+rVV10 with spin–orbit coupling": -6.04}, "static_screening_length_in_r²SCAN+rVV10_Å": 8.6, "formation_energy_eV_per_formula_unit": {"HSE06": -2.67, "r²SCAN+rVV10": -2.69, "rev-vdW-DF2": -2.55}}, "formation_energy_when_neutral_eV": {"caution": "Some of these results are doubtful; see the notes after them.", "from fcc Ag, α-B and N₂ gas": {"HSE06": 10.89, "r²SCAN+rVV10": 10.71, "rev-vdW-DF2": 10.18}, "on the two limits": "They are lower bounds, since a guest's own compounds with the host's elements may form first, which can raise them by several eV.", "B-rich, with Ag from fcc Ag": {"HSE06": 8.22, "r²SCAN+rVV10": 8.03, "rev-vdW-DF2": 7.63}, "N-rich, with Ag from fcc Ag": {"HSE06": 8.22, "r²SCAN+rVV10": 8.03, "rev-vdW-DF2": 7.63}, "notes_on_the_results": {"caution": ["The defect bends or strains the whole cell, so its energies depend on the cell's size, and a substrate would change them."]}}, "energy_to_part_it_into_its_two_neutral_defects_eV": {"HSE06": 6.71, "r²SCAN+rVV10": 6.62, "rev-vdW-DF2": 6.57}, "charge_with_the_Fermi_level_at_mid_gap": {"HSE06": "-1", "screened hybrid": "-1", "r²SCAN+rVV10": "-1", "rev-vdW-DF2": "-1"}, "charges_stable_within_the_gap": {"HSE06": [0, -1], "screened hybrid": [1, 0, -1]}, "charge_transition_levels": [{"transition": "(+1/0)", "from_the_vacuum_eV": {"HSE06": -6.6, "screened hybrid": -6.69, "r²SCAN+rVV10": -6.44, "rev-vdW-DF2": -6.51, "r²SCAN+rVV10 with spin–orbit coupling": -6.44}, "above_the_valence_band_eV": {"HSE06": -0.03, "screened hybrid": 1.16, "r²SCAN+rVV10": -0.39, "rev-vdW-DF2": -0.53, "r²SCAN+rVV10 with spin–orbit coupling": -0.4}, "below_the_conduction_band_eV": {"HSE06": 5.7, "screened hybrid": 6.56, "r²SCAN+rVV10": 5.6, "rev-vdW-DF2": 4.9, "r²SCAN+rVV10 with spin–orbit coupling": 5.6}}, {"transition": "(0/-1)", "from_the_vacuum_eV": {"HSE06": -4.13, "screened hybrid": -4.23, "r²SCAN+rVV10": -4.02, "rev-vdW-DF2": -4.16, "r²SCAN+rVV10 with spin–orbit coupling": -4.02}, "above_the_valence_band_eV": {"HSE06": 2.43, "screened hybrid": 3.61, "r²SCAN+rVV10": 2.03, "rev-vdW-DF2": 1.81, "r²SCAN+rVV10 with spin–orbit coupling": 2.02}, "below_the_conduction_band_eV": {"HSE06": 3.23, "screened hybrid": 4.11, "r²SCAN+rVV10": 3.18, "rev-vdW-DF2": 2.55, "r²SCAN+rVV10 with spin–orbit coupling": 3.18}}], "agreement_of_the_methods": "HSE06, r²SCAN+rVV10 and rev-vdW-DF2 agree on the sign of the formation energy from the elements, and span 0.71 eV, or 7% of the largest. HSE06, screened hybrid, r²SCAN+rVV10 and rev-vdW-DF2 agree on its charge at mid-gap. From the vacuum, the 4 functionals' (+1/0) levels span 0.25 eV, or 4% of HSE06's gap. From the vacuum, the 4 functionals' (0/-1) levels span 0.21 eV, or 4% of HSE06's gap.", "states": [{"charge": 1, "method": "HSE06", "net_spin_μB": 2, "structure": "One Ag lies 0.79 Å along the normal and 0.71 Å sideways from a site of B, with 2 N at 2.11 Å and 2 B at 2.17 Å. A site of N is empty, and around it B–B is 2.74 Å, against 2.50 Å in the perfect sheet. The two sites are 1.44 Å apart. The sheet bends by 0.6 Å across the cell.", "largest_moments_μB": ["N 0.49", "N 0.49", "Ag 0.32", "B 0.10", "B 0.10"], "Bader_charges_e": ["Ag +0.29"], "one_electron_levels_in_the_gap_eV": {"HSE06": ["3.74: up, empty, 53% on B, 28% on Ag, 19% on N", "4.53: up, empty, 58% on B, 22% on Ag, 20% on N", "5.55: up, empty, 49% on B, 34% on N, 17% on Ag", "0.75: down, empty, 51% on N, 30% on B, 19% on Ag", "1.30: down, empty, 67% on N, 21% on B, 13% on Ag", "3.94: down, empty, 55% on B, 26% on Ag, 19% on N", "5.15: down, empty, 55% on B, 26% on N, 19% on Ag", "5.61: down, empty, 49% on B, 37% on N, 14% on Ag"], "r²SCAN+rVV10 with spin–orbit coupling": ["0.09: empty", "0.49: empty", "3.13: empty", "3.34: empty", "3.91: empty", "4.45: empty", "5.02 (×2): empty", "5.07 (×2): empty", "5.17 (×2): empty", "5.20 (×2): empty"]}, "charge_correction_eV": 0.89, "nearest_atoms": ["Ag 0.00 -0.01 1.29", "B -1.37 1.48 0.51", "B 1.37 1.48 0.52", "N -1.42 -1.48 0.76", "N 1.42 -1.48 0.78", "N -1.26 2.87 0.38", "N 1.26 2.87 0.39", "B 1.27 -2.88 0.48", "B -1.27 -2.88 0.48", "N -2.55 0.72 0.35", "N 2.55 0.72 0.36", "B -2.58 -0.73 0.41", "B 2.58 -0.73 0.42", "N 0.00 -3.57 0.41", "B 0.00 3.60 0.36"], "next_states_found": [{"higher_by_eV": {"HSE06": 0.04}, "net_spin_μB": 0, "structure": "One Ag lies 0.78 Å along the normal and 0.69 Å sideways from a site of B, with 2 N at 2.11 Å and 2 B at 2.16 Å. A site of N is empty, and around it B–B is 2.70 Å, against 2.50 Å in the perfect sheet. The two sites are 1.44 Å apart. The sheet bends by 0.7 Å across the cell. Its moments are opposed (a broken-symmetry state), so this isn't a true gap between multiplets."}]}, {"charge": 0, "method": "HSE06", "net_spin_μB": 1, "structure": "One Ag lies 0.55 Å along the normal and 0.67 Å sideways from a site of B, with 2 N at 2.05 Å and 4 B at 2.09 (×2) and 2.72 (×2) Å. A site of N is empty, and around it B–B is 2.67 Å, against 2.50 Å in the perfect sheet. The two sites are 1.45 Å apart. The sheet bends by 0.7 Å across the cell.", "largest_moments_μB": ["N 0.28", "N 0.27", "Ag 0.17"], "Bader_charges_e": ["Ag +0.24"], "one_electron_levels_in_the_gap_eV": {"HSE06": ["0.10 (×2): up, filled, 68% on N, 19% on B, 12% on Ag", "4.81: up, empty, 61% on B, 20% on Ag, 19% on N", "0.51: down, filled, 53% on N, 30% on B, 17% on Ag", "1.93: down, empty, 60% on N, 24% on B, 16% on Ag", "4.84: down, empty, 61% on B, 20% on Ag, 19% on N"], "r²SCAN+rVV10 with spin–orbit coupling": ["0.12: filled", "0.18: filled", "0.46: filled", "1.11: empty", "4.07: empty", "4.11: empty"]}, "nearest_atoms": ["Ag 0.00 -0.03 1.12", "B 1.33 1.50 0.61", "B -1.33 1.50 0.61", "N -1.41 -1.48 0.77", "N 1.40 -1.48 0.79", "N 1.26 2.90 0.46", "N -1.26 2.90 0.46", "B -1.27 -2.87 0.56", "B 1.27 -2.87 0.57", "N -2.54 0.75 0.44", "N 2.54 0.75 0.45", "B -2.56 -0.72 0.49", "B 2.56 -0.73 0.51", "B 0.00 3.62 0.42", "N 0.00 -3.58 0.52"]}, {"charge": -1, "method": "HSE06", "net_spin_μB": 0, "structure": "One Ag lies 0.69 Å sideways from a site of B, with 4 B at 2.00 (×2) and 2.72 (×2) Å and 2 N at 2.05 Å. A site of N is empty, and around it B–B is 2.78 Å, against 2.50 Å in the perfect sheet. The two sites are 1.44 Å apart. The sheet bends by 1.0 Å across the cell.", "Bader_charges_e": ["Ag +0.16"], "one_electron_levels_in_the_gap_eV": {"HSE06": ["0.09: filled, 79% on N, 15% on B, 6% on Ag", "0.16: filled, 85% on N, 14% on B", "0.86: filled, 73% on N, 22% on B, 5% on Ag", "1.03: filled, 78% on N, 15% on B, 7% on Ag", "1.19: filled, 49% on B, 32% on N, 19% on Ag", "1.53: filled, 63% on N, 26% on B, 12% on Ag"], "r²SCAN+rVV10 with spin–orbit coupling": ["0.16 (×4): filled", "0.85 (×2): filled", "1.04 (×2): filled", "1.15 (×2): filled", "1.55 (×2): filled", "5.04 (×2): empty"]}, "charge_correction_eV": 0.91, "nearest_atoms": ["Ag 0.00 -0.02 0.00", "B -1.34 1.43 0.35", "B 1.34 1.43 -0.36", "N -1.36 -1.45 0.54", "N 1.36 -1.45 -0.55", "B -1.26 -2.82 0.28", "B 1.26 -2.82 -0.29", "N -1.26 2.86 0.23", "N 1.26 2.86 -0.24", "B -2.56 -0.74 0.58", "B 2.56 -0.74 -0.59", "N -2.58 0.74 0.59", "N 2.58 0.74 -0.60", "N 0.00 -3.53 -0.01", "B 0.00 3.55 0.00"]}], "run_times": ["r²SCAN+rVV10 single point in our DFT code (50 atoms): 9 s on 4 vCPUs (AMD EPYC).", "r²SCAN+rVV10 rough relaxations of the search, up to eight in turn, in our DFT code, 14 runs (49 atoms): 43 to 6,633 s each on 4 vCPUs (AMD EPYC 9755).", "relaxations with a learned potential, and not DFT (49 atoms): 3 s on one shared H100.", "r²SCAN+rVV10 single point in our DFT code, 5 runs (161 to 162 atoms): 28 to 110 s each on 16 vCPUs (AMD EPYC, Intel Xeon 6975P-C).", "r²SCAN+rVV10 relaxation in our DFT code, 7 runs (161 atoms): 204 to 1,621 s each on 16 vCPUs (AMD EPYC 9755, Intel Xeon 6975P-C).", "HSE06 single point in our DFT code (162 atoms): 16 s on one H200.", "HSE06 relaxation in our DFT code, 6 runs (161 atoms): 14 to 37 s each on one H100.", "HSE06 search for a lower electronic state in our DFT code, 3 runs (161 atoms): 35 to 46 s each on one H100.", "r²SCAN+rVV10 search for a lower electronic state in our DFT code, 4 runs (161 atoms): 217 to 766 s each on 16 vCPUs (AMD EPYC 9755, Intel Xeon 6975P-C).", "screened hybrid single point in our DFT code (162 atoms): 33 s on one H200.", "screened hybrid single point with a search for a lower electronic state in our DFT code, 3 runs (161 atoms): 40 to 108 s each on one H100.", "rev-vdW-DF2 single point in our DFT code (162 atoms): 27 s on 16 vCPUs (AMD EPYC).", "rev-vdW-DF2 relaxation with a search for a lower electronic state in our DFT code, 3 runs (161 atoms): 259 to 325 s each on 16 vCPUs (AMD EPYC 9755, Intel Xeon 6975P-C).", "r²SCAN+rVV10 spin–orbit single point in our DFT code (162 atoms): 14 s on one H200.", "r²SCAN+rVV10 spin–orbit single point with a search for a lower electronic state in our DFT code, 3 runs (161 atoms): 25 to 32 s each on one H100."]}